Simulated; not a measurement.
{"material": "amorphous SiO₂/largely crystalline HfO₂ with an oxide layer of Tm, at 3.6×10¹⁴ cations/cm²", "family": "thinner and thicker dipole layers between amorphous silica and largely crystalline hafnia", "design": {"dopant": "Tm", "codopant": null, "share": 50, "cations": 4}, "added_cations_1e14_per_cm2": {"Tm": 3.63}, "method": "Learned potentials made this structure. NEP89 quenched the two films, and PET-MAD relaxed them, and then, with every mass set to 25 u, melted the middle of the stack at 5000 K, held it at 3200 K for 4.5 ps, cooled it to 1400 K in 9 ps and then to 100 K, and relaxed it. r²SCAN in our DFT code at 500 eV (PAW, Γ point, dipole correction) then relaxed it for up to 12 steps, towards 0.12 eV/Å. Atoms tagged 0 stayed where the potentials put them, and those tagged 2 moved as one body. The undoped stacks' and crystalline oxides' values were calculated beforehand in our DFT code, with the same PAW files. A threshold shift is the vacuum step of a blank, which is the same stack with a layer of HfO₂, less this stack's. The learned potential is poor for open 4f shells, so it melted Lu in place of Tm, and only the DFT relaxation tells the two apart. There Tm is trivalent, with its 4f electrons held in the core, so their levels are left out of the gap. The blank's layer has as many cations as this one. What HSE06 adds to the blank is taken from a blank with eight. No cell was tested for whether bonds still join the silica to the hafnia.", "check_against_measurements": "At this dose the method failed its check. With La, Al and Y, mean shifts from the blank were 0.165 V off, where predicting no shift gives 0.166, though the three came out in the measured order. From the stack with no layer, which wasn't the check's zero, they were 0.05 V off. The measured values were interpolated or scaled from other doses, and the other elements and quantities are unchecked at this one. No measured shift was compared for Tm.", "limits": "There is no silicon channel, gate metal or fixed charge, and the layer was put at the interface by hand. The potentials have no explicit long-range electrostatics. PET-MAD's energies favour large dipoles more than r²SCAN's do, so it probably exaggerates differences between layers. The slab's free faces can set its gap. The melt's height is fixed by an assumed volume for each oxide, which the added thickness mostly repeats.", "note": "This is one small glass. Its step scatters from glass to glass by 0.6 to 1.2 V, depending on the layer, so only the mean of many is a prediction. A state's shares are as our DFT code divides it among the atoms, and another division would give other shares.", "caution": "Some of these results are doubtful; see the notes after them.", "zero_of_the_shifts": "The blank only adds HfO₂ to HfO₂, which should shift nothing, yet its vacuum step lies 0.21 ± 0.05 V from that of the stack with no layer, for an unknown cause. So the zero of these shifts is unsure by about that much, and those from the blank were mostly more negative than the measured ones. This layer's mean shift is negative from the blank and positive from the stack with no layer, so the calculation doesn't show which way it moves a threshold.", "threshold_shift_of_all_cells_V": {"mean": -0.012, "standard_error": 0.068, "cells": 128, "mean_from_the_stack_with_no_layer": 0.201}, "r2SCAN": {"vacuum_step_hafnia_less_silica_eV": -1.089, "slab_gap_eV": 4.045, "highest_filled_state_shares": {"O": 0.94, "Si": 0.0, "Hf": 0.04, "Tm": 0.02}, "lowest_empty_state_shares": {"O": 0.39, "Si": 0.0, "Hf": 0.61, "Tm": 0.0}, "threshold_shift_V": -0.805, "largest_force_left_eV_per_angstrom": 0.081, "dopants": {"Tm": {"effective_coordination_number": 5.14, "oxygen_bond_angstrom": 2.216, "share_of_its_oxygens_on_Si": 0.12, "share_of_its_oxygens_on_Hf": 0.88}}, "Si_O_Si_bridges": 48, "oxygens_on_one_Si": 1, "O_O_bonds": 0}, "structure_from_the_learned_potentials": {"cell_angstrom": [10.5, 10.5, 28.0], "elements": "O O O Si O Si O Si O O O Si Si O Si O Si O O Si O O O Si Si O O O Si Si O Si O Si O Si O Si O Si O O Si O Si O O O O Si O O O O O O O O O O Si O Si O Si O O O O O Si O O O O O Hf O Hf Hf Hf Hf O O O O Hf O O Hf O O Hf O O Hf O O Hf O O O Hf O O O O Hf O Hf Hf O O O Hf O Hf O Hf O Hf O O Hf O O O O O O O O O O Hf Hf O Hf O Hf O O Hf O O Tm O Tm O O Tm O O Tm", "tags": "0001011001011100000101101101110001101010100110110100101011000011010100011111211122112121222222122211211121212212221112121112222121121121221221121111111111", "positions_angstrom": [[5.747, 2.725, 7.72], [1.735, 3.892, 5.752], [0.318, 4.396, 7.898], [6.249, 3.027, 9.267], [6.294, 5.914, 7.58], [4.799, 3.538, 12.11], [1.263, 3.782, 10.146], [0.259, 4.372, 6.271], [9.318, 0.576, 5.49], [8.158, 5.389, 12.241], [5.131, 6.697, 5.484], [9.837, 8.622, 11.384], [0.625, 5.016, 9.331], [0.666, 2.055, 12.112], [8.843, 1.992, 6.15], [10.344, 5.91, 5.867], [7.461, 5.685, 8.682], [9.013, 8.357, 6.13], [1.593, 8.544, 7.854], [6.765, 8.835, 11.16], [6.5, 4.325, 5.529], [5.682, 8.842, 9.936], [10.131, 10.01, 12.193], [5.953, 2.95, 6.131], [1.65, 7.926, 9.338], [6.554, 7.563, 12.259], [3.918, 0.04, 8.717], [9.833, 5.513, 10.222], [9.732, 5.651, 11.842], [4.29, 8.952, 9.086], [9.634, 3.344, 5.66], [9.035, 6.769, 6.332], [1.346, 0.962, 8.522], [1.4, 3.489, 11.73], [5.814, 2.204, 12.31], [6.416, 5.857, 5.951], [0.415, 8.48, 10.203], [2.049, 9.017, 6.371], [6.907, 1.689, 9.967], [10.226, 0.905, 8.553], [6.946, 6.321, 10.088], [4.352, 7.884, 7.823], [3.193, 3.701, 6.48], [1.602, 6.308, 9.253], [6.737, 5.999, 11.67], [0.735, 9.336, 5.514], [3.055, 8.403, 10.007], [5.465, 5.141, 12.182], [9.304, 1.963, 7.719], [6.946, 1.34, 11.563], [8.743, 6.346, 7.904], [9.842, 10.011, 7.826], [2.297, 3.82, 15.189], [4.4, 3.028, 5.566], [8.339, 8.681, 10.741], [3.531, 5.275, 6.961], [5.107, 3.53, 10.322], [3.002, 3.515, 12.02], [7.236, 1.981, 5.815], [2.794, 10.474, 6.479], [9.833, 9.723, 6.226], [7.792, 6.409, 5.376], [9.926, 1.067, 11.685], [8.463, 1.612, 12.161], [3.943, 6.858, 6.587], [9.815, 0.989, 10.085], [7.516, 4.09, 8.999], [9.987, 7.235, 12.31], [2.828, 7.73, 5.773], [3.059, 2.506, 7.602], [2.815, 0.906, 7.831], [6.613, 10.269, 11.873], [2.178, 8.082, 18.961], [4.548, 3.511, 13.852], [1.925, 6.664, 14.255], [2.075, 0.315, 15.316], [0.48, 5.676, 22.193], [5.719, 8.12, 18.901], [0.218, 6.869, 15.131], [0.596, 1.622, 18.504], [2.231, 8.341, 21.088], [7.479, 5.677, 22.193], [0.505, 2.947, 17.028], [0.097, 0.033, 17.406], [7.48, 6.929, 20.61], [3.734, 5.538, 16.714], [9.229, 8.34, 21.091], [4.287, 0.339, 16.65], [7.478, 4.205, 20.805], [5.726, 3.089, 21.095], [0.478, 9.456, 20.806], [9.228, 4.529, 22.62], [7.481, 0.425, 22.199], [7.477, 1.678, 20.618], [7.727, 10.494, 17.251], [0.479, 0.424, 22.2], [5.734, 9.778, 22.621], [2.229, 4.527, 22.623], [2.2, 4.159, 17.209], [2.364, 0.394, 18.477], [7.482, 9.458, 20.802], [5.742, 0.361, 18.692], [7.458, 6.652, 18.627], [3.95, 2.875, 16.915], [5.724, 1.721, 22.572], [5.992, 5.8, 15.24], [2.228, 6.969, 22.561], [0.598, 6.798, 18.481], [5.729, 6.972, 22.563], [3.978, 5.677, 22.191], [7.269, 7.282, 14.974], [3.976, 4.204, 20.803], [9.227, 9.776, 22.624], [9.231, 1.719, 22.572], [2.266, 9.704, 16.861], [9.306, 8.15, 18.854], [5.693, 9.409, 17.12], [2.227, 1.717, 22.574], [9.211, 9.169, 17.002], [5.727, 4.531, 22.617], [4.099, 1.512, 18.462], [5.716, 2.887, 18.934], [0.654, 5.587, 16.724], [2.227, 3.086, 21.098], [0.479, 6.928, 20.608], [3.98, 6.929, 20.608], [2.232, 9.775, 22.619], [9.001, 5.736, 15.154], [9.232, 6.97, 22.565], [9.214, 2.427, 18.955], [3.882, 8.318, 17.007], [0.479, 1.677, 20.616], [2.222, 5.585, 18.747], [0.697, 8.097, 16.768], [9.227, 3.089, 21.097], [3.919, 6.835, 18.401], [3.976, 1.678, 20.616], [5.732, 8.341, 21.089], [7.517, 7.712, 16.959], [3.981, 0.424, 22.199], [3.984, 9.457, 20.805], [2.274, 2.875, 18.946], [7.353, 1.699, 18.424], [0.479, 4.204, 20.806], [7.464, 3.073, 16.891], [5.661, 4.265, 16.8], [9.105, 5.535, 18.387], [3.373, 1.996, 15.007], [5.787, 5.621, 18.391], [6.153, 8.861, 15.219], [9.313, 4.227, 16.721], [9.211, 8.385, 15.111], [0.392, 4.655, 12.445], [3.612, 5.415, 14.532]]}, "structure_after_r2SCAN": {"cell_angstrom": [10.5, 10.5, 28.0], "elements": "O O O Si O Si O Si O O O Si Si O Si O Si O O Si O O O Si Si O O O Si Si O Si O Si O Si O Si O Si O O Si O Si O O O O Si O O O O O O O O O O Si O Si O Si O O O O O Si O O O O O Hf O Hf Hf Hf Hf O O O O Hf O O Hf O O Hf O O Hf O O Hf O O O Hf O O O O Hf O Hf Hf O O O Hf O Hf O Hf O Hf O O Hf O O O O O O O O O O Hf Hf O Hf O Hf O O Hf O O Tm O Tm O O Tm O O Tm", "tags": "0001011001011100000101101101110001101010100110110100101011000011010100011111211122112121222222122211211121212212221112121112222121121121221221121111111111", "positions_angstrom": [[5.747, 2.725, 7.72], [1.735, 3.892, 5.752], [0.318, 4.396, 7.898], [6.246, 3.047, 9.254], [6.294, 5.914, 7.58], [4.883, 3.705, 12.043], [1.355, 3.845, 10.154], [0.259, 4.372, 6.271], [9.318, 0.576, 5.49], [8.118, 5.384, 12.117], [5.131, 6.697, 5.484], [9.85, 8.711, 11.284], [0.657, 5.034, 9.318], [0.661, 2.12, 12.094], [8.843, 1.992, 6.15], [10.344, 5.91, 5.867], [7.461, 5.685, 8.682], [9.013, 8.357, 6.13], [1.593, 8.544, 7.854], [6.825, 8.982, 11.025], [6.5, 4.325, 5.529], [5.723, 8.909, 9.848], [10.172, 10.06, 12.133], [5.953, 2.95, 6.131], [1.693, 7.928, 9.332], [6.674, 7.717, 12.146], [3.918, 0.04, 8.717], [9.846, 5.532, 10.167], [9.695, 5.685, 11.778], [4.301, 8.965, 9.062], [9.634, 3.344, 5.66], [9.035, 6.769, 6.332], [1.346, 0.962, 8.522], [1.408, 3.537, 11.739], [5.858, 2.348, 12.307], [6.416, 5.857, 5.951], [0.463, 8.513, 10.165], [2.049, 9.017, 6.371], [6.911, 1.737, 9.969], [10.226, 0.905, 8.553], [7.006, 6.442, 10.022], [4.352, 7.884, 7.823], [3.193, 3.701, 6.48], [1.639, 6.317, 9.231], [6.758, 6.124, 11.588], [0.735, 9.336, 5.514], [3.098, 8.392, 10.006], [5.376, 5.38, 11.912], [9.304, 1.963, 7.719], [6.966, 1.435, 11.574], [8.743, 6.346, 7.904], [9.842, 10.011, 7.826], [2.276, 4.425, 14.583], [4.4, 3.028, 5.566], [8.385, 8.846, 10.586], [3.531, 5.275, 6.961], [5.094, 3.575, 10.283], [3.024, 3.425, 12.087], [7.236, 1.981, 5.815], [2.794, 10.474, 6.479], [9.833, 9.723, 6.226], [7.792, 6.409, 5.376], [9.938, 1.122, 11.677], [8.483, 1.675, 12.164], [3.943, 6.858, 6.587], [9.815, 1.043, 10.076], [7.516, 4.09, 8.999], [9.892, 7.305, 12.199], [2.828, 7.73, 5.773], [3.059, 2.506, 7.602], [2.815, 0.906, 7.831], [6.623, 10.362, 11.81], [2.141, 8.736, 18.324], [4.75, 3.945, 13.734], [1.856, 7.231, 13.676], [1.966, 0.768, 14.784], [0.457, 6.331, 21.57], [5.688, 8.727, 18.307], [0.145, 7.427, 14.569], [0.577, 2.23, 17.902], [2.208, 8.995, 20.466], [7.456, 6.331, 21.57], [0.533, 3.486, 16.375], [0.056, 0.606, 16.891], [7.458, 7.584, 19.987], [3.688, 6.137, 16.087], [9.206, 8.994, 20.469], [4.233, 0.937, 16.075], [7.455, 4.86, 20.183], [5.704, 3.744, 20.472], [0.456, 10.11, 20.183], [9.205, 5.183, 21.998], [7.458, 1.079, 21.576], [7.454, 2.333, 19.995], [7.703, 11.123, 16.642], [0.456, 1.078, 21.577], [5.711, 10.432, 21.998], [2.206, 5.181, 22.0], [2.174, 4.775, 16.617], [2.337, 1.03, 17.905], [7.459, 10.112, 20.179], [5.724, 0.977, 18.098], [7.416, 7.245, 18.02], [3.861, 3.465, 16.354], [5.701, 2.376, 21.949], [5.916, 6.433, 14.599], [2.205, 7.624, 21.938], [0.567, 7.408, 17.885], [5.706, 7.626, 21.94], [3.955, 6.331, 21.568], [7.216, 7.897, 14.43], [3.953, 4.858, 20.18], [9.204, 10.43, 22.001], [9.208, 2.374, 21.949], [2.216, 10.23, 16.368], [9.279, 8.781, 18.258], [5.673, 10.028, 16.532], [2.204, 2.371, 21.951], [9.166, 9.777, 16.419], [5.704, 5.186, 21.994], [4.073, 2.123, 17.878], [5.695, 3.509, 18.305], [0.617, 6.155, 16.155], [2.204, 3.741, 20.475], [0.456, 7.583, 19.985], [3.957, 7.584, 19.985], [2.209, 10.429, 21.996], [8.921, 6.296, 14.683], [9.209, 7.624, 21.942], [9.195, 3.127, 18.295], [3.876, 8.898, 16.411], [0.456, 2.331, 19.993], [2.216, 6.221, 18.15], [0.637, 8.677, 16.175], [9.204, 3.743, 20.474], [3.93, 7.418, 17.78], [3.953, 2.332, 19.993], [5.709, 8.995, 20.466], [7.459, 8.377, 16.409], [3.958, 1.078, 21.576], [3.961, 10.111, 20.182], [2.224, 3.519, 18.355], [7.325, 2.325, 17.81], [0.456, 4.858, 20.183], [7.425, 3.648, 16.257], [5.608, 4.778, 16.029], [9.089, 6.169, 17.818], [3.235, 2.476, 14.499], [5.778, 6.218, 17.652], [6.11, 9.487, 14.63], [9.297, 4.758, 16.212], [9.148, 8.951, 14.532], [0.37, 4.719, 12.386], [3.566, 6.014, 13.949]]}, "notes_on_the_results": {"known_limit": "Where our DFT code holds a lanthanide's 4f shell in the core, it uses pslibrary's PAW files with an added f projector. That projector was set by agreement with VASP, so a repeat in VASP isn't wholly independent. "}, "run_times": ["melt and quench of 2 cells with the learned potential PET-MAD, 64 runs (154 atoms): 1,906 to 5,126 s each on 4 vCPUs (AMD EPYC, Intel Xeon).", "r²SCAN relaxation in our DFT code, 128 runs (154 atoms): 114 to 823 s each on 16 vCPUs (AMD EPYC, Intel Xeon).", "HSE06 single point in our DFT code, 4 runs (154 atoms): 477 to 564 s each on 16 vCPUs (AMD EPYC)."]}